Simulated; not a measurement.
{"series": "Monolayers with Mo on the site of a cation beside a vacancy on the site of an anion", "what_changes": "the host", "about": "These values are gathered from the members' own records, and the series may have further members that aren't given here. A pair of members is compared in the methods that have both. The methods disagree on it if two put it in opposite orders, each by more than any stated margin, and it's otherwise too close to tell if one is within that margin. Signs are counted likewise. A percentage is null where the mean size is within the margin. Agreement between methods doesn't show that they're right.", "quantities": [{"quantity": "the neutral defect's formation energy, with every element from its own phase, in eV", "methods_and_checks": ["Plane-wave DFT, of single defects or pairs in free-standing monolayers, in cells of 72 to 252 sites at Γ, with no spin–orbit coupling. Each charge's lowest shape and spin was searched for, and charged cells are corrected to a lone defect. HSE06, r²SCAN+rVV10 and rev-vdW-DF2 are relaxed on their own lattices. The screened hybrid, whose exact exchange follows the sheet's screening, is a single point on HSE06's structure. X_Y is X on a site of Y, v a vacancy, ad an adatom and i an interstitial. The levels missed their lab check, by about 15% of the gap against 12 that were measured on substrates, and ordered those no better than chance. HSE06's type of doping was right in 24 of 26 cases. No formation energy was checked against a measurement."], "members": [{"member": "Mo_W–v_S in WS₂", "HSE06": 2.86, "r²SCAN+rVV10": 2.84, "rev-vdW-DF2": 2.74}, {"member": "Mo_W–v_Se in WSe₂", "HSE06": 2.56, "r²SCAN+rVV10": 2.49, "rev-vdW-DF2": 2.33}, {"member": "Mo_Hf–v_S in HfS₂", "note": "In rev-vdW-DF2 a carrier spreads over the cell, unlike in HSE06.", "HSE06": 6.5, "r²SCAN+rVV10": 6.8, "rev-vdW-DF2": 6.5}, {"member": "Mo_Zr–v_S in ZrS₂", "note": "The defect overlaps its images, so this value depends on the cell's size. In r²SCAN+rVV10 it moves by +0.16 eV from Γ to the zone's boundary. In r²SCAN+rVV10 a carrier spreads over the cell, unlike in HSE06.", "HSE06": 6.25, "r²SCAN+rVV10": 6.48, "rev-vdW-DF2": 5.99}, {"member": "Mo_Hf–v_Se in HfSe₂", "note": "The defect overlaps its images, so this value depends on the cell's size. In r²SCAN+rVV10 it moves by +0.25 eV from Γ to the zone's boundary. In r²SCAN+rVV10 a carrier spreads over the cell, unlike in HSE06. At the charge 0, r²SCAN+rVV10 has another shape or spin than HSE06, and rev-vdW-DF2 starts from that.", "HSE06": 5.99, "r²SCAN+rVV10": 6.22, "rev-vdW-DF2": 5.64}, {"member": "Mo_Zr–v_Se in ZrSe₂", "note": "A carrier spreads over the cell, so this value depends on the cell's size. In r²SCAN+rVV10 it moves by +0.24 eV from Γ to the zone's boundary.", "HSE06": 5.78, "r²SCAN+rVV10": 5.95, "rev-vdW-DF2": 5.39}, {"member": "Mo_Pt–v_Se in PtSe₂", "note": "Its reservoir is a metal that HSE06 suits poorly. The defect overlaps its images, so this value depends on the cell's size. In r²SCAN+rVV10 it moves by +0.18 eV from Γ to the zone's boundary.", "HSE06": 2.69, "r²SCAN+rVV10": 2.56, "rev-vdW-DF2": 2.55}], "agreement": {"margin": 0.1, "all methods": {"on_each_member's_sign": {"agree": 7, "disagree": 0}, "on_each_pair's_order": {"agree": 20, "disagree": 0, "too_close_to_tell": 1}}, "r²SCAN+rVV10 against HSE06": {"on_each_member's_sign": {"agree": 7, "disagree": 0}, "on_each_pair's_order": {"agree": 20, "disagree": 0, "too_close_to_tell": 1}, "mean_difference": 0.101, "mean_absolute_difference_as_percent_of_the_mean_size": 3.5, "mean_absolute_difference_in_changes_between_members_as_percent_of_their_mean_size": 9.7}, "rev-vdW-DF2 against HSE06": {"on_each_member's_sign": {"agree": 7, "disagree": 0}, "on_each_pair's_order": {"agree": 21, "disagree": 0}, "mean_difference": -0.213, "mean_absolute_difference_as_percent_of_the_mean_size": 4.6, "mean_absolute_difference_in_changes_between_members_as_percent_of_their_mean_size": 7.9}}}, {"quantity": "the (+1/0) level, in eV above the middle of each method's own gap", "methods_and_checks": ["Plane-wave DFT, of single defects or pairs in free-standing monolayers, in cells of 72 to 252 sites at Γ, with no spin–orbit coupling. Each charge's lowest shape and spin was searched for, and charged cells are corrected to a lone defect. HSE06, r²SCAN+rVV10 and rev-vdW-DF2 are relaxed on their own lattices. The screened hybrid, whose exact exchange follows the sheet's screening, is a single point on HSE06's structure. X_Y is X on a site of Y, v a vacancy, ad an adatom and i an interstitial. The levels missed their lab check, by about 15% of the gap against 12 that were measured on substrates, and ordered those no better than chance. HSE06's type of doping was right in 24 of 26 cases. No formation energy was checked against a measurement."], "members": [{"member": "Mo_W–v_S in WS₂", "note": "No such level was found in or near the gap."}, {"member": "Mo_W–v_Se in WSe₂", "note": "No such level was found in or near the gap."}, {"member": "Mo_Hf–v_S in HfS₂", "note": "HSE06's gap is 2.18 eV. In rev-vdW-DF2 a carrier spreads over the cell, unlike in HSE06.", "HSE06": 0.64, "screened hybrid": 0.59, "r²SCAN+rVV10": 0.51, "rev-vdW-DF2": 0.43}, {"member": "Mo_Zr–v_S in ZrS₂", "note": "HSE06's gap is 2.05 eV. In r²SCAN+rVV10 and r²SCAN+rVV10 with spin–orbit coupling a carrier spreads over the cell, unlike in HSE06.", "HSE06": 0.74, "screened hybrid": 0.72, "r²SCAN+rVV10": 0.56, "rev-vdW-DF2": 0.28}, {"member": "Mo_Hf–v_Se in HfSe₂", "note": "HSE06's gap is 1.36 eV. In r²SCAN+rVV10 and r²SCAN+rVV10 with spin–orbit coupling a carrier spreads over the cell, unlike in HSE06. At the charge 0, r²SCAN+rVV10 has another shape or spin than HSE06, and rev-vdW-DF2 starts from that.", "HSE06": 0.38, "screened hybrid": 0.35, "r²SCAN+rVV10": 0.28, "rev-vdW-DF2": 0.01}, {"member": "Mo_Zr–v_Se in ZrSe₂", "note": "HSE06's gap is 1.21 eV. A carrier spreads over the cell, so this is a shallow, band-like level whose depth is mostly set by the cell's size, above all in the screened hybrid. In r²SCAN+rVV10 it moves by +0.07 eV from Γ to the zone's boundary.", "HSE06": 0.42, "screened hybrid": 0.4, "r²SCAN+rVV10": 0.26, "rev-vdW-DF2": 0.03}, {"member": "Mo_Pt–v_Se in PtSe₂", "note": "HSE06's gap is 1.98 eV.", "HSE06": -0.35, "screened hybrid": -0.26, "r²SCAN+rVV10": -0.21, "rev-vdW-DF2": -0.09}], "agreement": {"margin": 0.1, "all methods": {"on_each_member's_sign": {"agree": 2, "disagree": 0, "too_close_to_tell": 3}, "on_each_pair's_order": {"agree": 7, "disagree": 1, "too_close_to_tell": 2}}, "screened hybrid against HSE06": {"on_each_member's_sign": {"agree": 5, "disagree": 0}, "on_each_pair's_order": {"agree": 8, "disagree": 0, "too_close_to_tell": 2}, "mean_difference": -0.006, "mean_absolute_difference_as_percent_of_the_mean_size": 8.3, "mean_absolute_difference_in_changes_between_members_as_percent_of_their_mean_size": 11.9}, "r²SCAN+rVV10 against HSE06": {"on_each_member's_sign": {"agree": 5, "disagree": 0}, "on_each_pair's_order": {"agree": 8, "disagree": 0, "too_close_to_tell": 2}, "mean_difference": -0.086, "mean_absolute_difference_as_percent_of_the_mean_size": 28.1, "mean_absolute_difference_in_changes_between_members_as_percent_of_their_mean_size": 28.7}, "rev-vdW-DF2 against HSE06": {"on_each_member's_sign": {"agree": 2, "disagree": 0, "too_close_to_tell": 3}, "on_each_pair's_order": {"agree": 7, "disagree": 0, "too_close_to_tell": 3}, "mean_difference": -0.234, "mean_absolute_difference_as_percent_of_the_mean_size": 66.8, "mean_absolute_difference_in_changes_between_members_as_percent_of_their_mean_size": 66.4}}}, {"quantity": "the (0/-1) level, in eV above the middle of each method's own gap", "methods_and_checks": ["Plane-wave DFT, of single defects or pairs in free-standing monolayers, in cells of 72 to 252 sites at Γ, with no spin–orbit coupling. Each charge's lowest shape and spin was searched for, and charged cells are corrected to a lone defect. HSE06, r²SCAN+rVV10 and rev-vdW-DF2 are relaxed on their own lattices. The screened hybrid, whose exact exchange follows the sheet's screening, is a single point on HSE06's structure. X_Y is X on a site of Y, v a vacancy, ad an adatom and i an interstitial. The levels missed their lab check, by about 15% of the gap against 12 that were measured on substrates, and ordered those no better than chance. HSE06's type of doping was right in 24 of 26 cases. No formation energy was checked against a measurement."], "members": [{"member": "Mo_W–v_S in WS₂", "note": "HSE06's gap is 2.36 eV.", "HSE06": 0.6, "screened hybrid": 0.63, "r²SCAN+rVV10": 0.64, "rev-vdW-DF2": 0.68}, {"member": "Mo_W–v_Se in WSe₂", "note": "HSE06's gap is 2.08 eV.", "HSE06": 0.44, "screened hybrid": 0.48, "r²SCAN+rVV10": 0.5, "rev-vdW-DF2": 0.56}, {"member": "Mo_Hf–v_S in HfS₂", "note": "HSE06's gap is 2.18 eV. In rev-vdW-DF2 a carrier spreads over the cell, unlike in HSE06.", "HSE06": 1.21, "screened hybrid": 1.23, "r²SCAN+rVV10": 1.0, "rev-vdW-DF2": 0.5}, {"member": "Mo_Zr–v_S in ZrS₂", "note": "HSE06's gap is 2.05 eV. In r²SCAN+rVV10 and r²SCAN+rVV10 with spin–orbit coupling a carrier spreads over the cell, unlike in HSE06.", "HSE06": 1.0, "screened hybrid": 0.98, "r²SCAN+rVV10": 0.93, "rev-vdW-DF2": 0.64}, {"member": "Mo_Hf–v_Se in HfSe₂", "note": "HSE06's gap is 1.36 eV. In r²SCAN+rVV10 and r²SCAN+rVV10 with spin–orbit coupling a carrier spreads over the cell, unlike in HSE06. At the charge 0, r²SCAN+rVV10 has another shape or spin than HSE06, and rev-vdW-DF2 starts from that.", "HSE06": 0.83, "screened hybrid": 0.81, "r²SCAN+rVV10": 0.67, "rev-vdW-DF2": 0.36}, {"member": "Mo_Zr–v_Se in ZrSe₂", "note": "HSE06's gap is 1.21 eV. A carrier spreads over the cell at one of the two charges, so this value depends on the cell's size. In r²SCAN+rVV10 it moves by +0.03 eV from Γ to the zone's boundary. At the charge -1 the carrier is lower when spread over the cell in r²SCAN+rVV10, where a higher state that holds it is counted.", "HSE06": 0.69, "screened hybrid": 0.65, "r²SCAN+rVV10": 0.66, "rev-vdW-DF2": 0.32}, {"member": "Mo_Pt–v_Se in PtSe₂", "note": "HSE06's gap is 1.98 eV.", "HSE06": 0.25, "screened hybrid": 0.35, "r²SCAN+rVV10": 0.36, "rev-vdW-DF2": 0.68}], "agreement": {"margin": 0.1, "all methods": {"on_each_member's_sign": {"agree": 7, "disagree": 0}, "on_each_pair's_order": {"agree": 5, "disagree": 9, "too_close_to_tell": 7}}, "screened hybrid against HSE06": {"on_each_member's_sign": {"agree": 7, "disagree": 0}, "on_each_pair's_order": {"agree": 20, "disagree": 0, "too_close_to_tell": 1}, "mean_difference": 0.0157, "mean_absolute_difference_as_percent_of_the_mean_size": 5.4, "mean_absolute_difference_in_changes_between_members_as_percent_of_their_mean_size": 13.9}, "r²SCAN+rVV10 against HSE06": {"on_each_member's_sign": {"agree": 7, "disagree": 0}, "on_each_pair's_order": {"agree": 17, "disagree": 0, "too_close_to_tell": 4}, "mean_difference": -0.0371, "mean_absolute_difference_as_percent_of_the_mean_size": 13.5, "mean_absolute_difference_in_changes_between_members_as_percent_of_their_mean_size": 35.7}, "rev-vdW-DF2 against HSE06": {"on_each_member's_sign": {"agree": 7, "disagree": 0}, "on_each_pair's_order": {"agree": 5, "disagree": 9, "too_close_to_tell": 7}, "mean_difference": -0.183, "mean_absolute_difference_as_percent_of_the_mean_size": 50.6, "mean_absolute_difference_in_changes_between_members_as_percent_of_their_mean_size": 119.4}}}]}